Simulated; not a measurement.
{"formula": "CrIr2Pt", "space_group": "P4/mmm", "property": "relaxed structure and formation energy", "method": {"name": "r²SCAN", "program": "dft", "known_error": "On magnetic metals in our tests, it missed measured formation enthalpies by 0.08 eV per atom and volumes by 2% on average. Its competing phases and elements may have used any of our builds. Put on one zero, their energies agreed within 0.13 meV per atom in nine of ten, but about one magnetic run in fifty ended in another state."}, "notes": ["A learned potential took the relaxation's first steps, and DFT finished it. No distortion of lower symmetry was looked for, except any that an order of spins or orbitals brings, so the crystal may be unstable against one.", "The values with spin–orbit coupling rest on a further run, with no atom moved and the spins started along c. All the others leave it out.", "The hull is built from a list of measured and predicted phases of these elements, in the same method. Most of those were relaxed by a learned potential and then loosely by DFT, which in a few left the potential's cell as it was.", "In our tests the cohesive energies of 22 transition metals missed by 0.4 eV per atom on average, and a compound carries its elements' errors in proportion.", "The states at the Fermi level are averaged over about 0.1 eV.", "The formation energy is relative to antiferromagnetic bcc Cr, fcc Ir and fcc Pt.", "Our list of phases has no other structure of this formula, so none was compared.", "r²SCAN puts the magnetic metals Cr, Fe and Co too low in energy beside many of their compounds, so one that has been made can seem unstable, most of all where that element is among its competing phases. In our tests, the formation energies of CoSb, Co₂P, Zr₂Co, HfCo₂, FeGe, FeSi and Cr₃Si lay about 0.1 to 0.2 eV per atom above measured ones, but those of Pt's alloys with Cr or Fe (CrPt₃, FePt, FePt₃ and Fe₃Pt) lay about as far below.", "r²SCAN can give a metal moments that are too large, or that the real one lacks, and can choose the wrong order."], "structure": {"cell": {"a": 3.838, "c": 3.818}, "sites": [["Cr", "1a", 0, 0, 0], ["Ir", "2e", 0, 0.5, 0.5], ["Pt", "1c", 0.5, 0.5, 0]], "relaxed_in": "r²SCAN", "before_relaxation": {"source": "a calculated one from the Alexandria database", "space_group": "P4/mmm", "cell": {"a": 3.86, "c": 3.831}, "sites": [["Cr", "1a", 0, 0, 0], ["Ir", "2e", 0, 0.5, 0.5], ["Pt", "1c", 0.5, 0.5, 0]]}}, "values": {"formation_energy_eV_per_atom": -0.227, "energy_above_hull_meV_per_atom": 56, "cohesive_energy_eV_per_atom": 6.08, "band_gap_eV": 0.0, "states_at_fermi_level_per_eV_per_atom": 0.75, "unenhanced_sommerfeld_coefficient_mJ_per_K2_per_mol_of_atoms": 1.77, "density_g_per_cm3": 18.64, "volume_Å3_per_atom": 14.06, "magnetic_order": "ferromagnetic", "kind_of_order_is_decided_in_this_method": true, "net_moment_μB_per_formula_unit": 1.94, "formation_energy_with_spin_orbit_eV_per_atom": -0.226, "band_gap_with_spin_orbit_eV": 0.0, "states_at_fermi_level_with_spin_orbit_per_eV_per_atom": 0.77, "dimensions_of_bonding": 3, "is_polar": false, "nearest_neighbours_Å": {"Cr–Ir": 2.71, "Ir–Pt": 2.71}, "neighbours": {"Cr": "8 Ir at 2.71 Å and 4 Pt at 2.71 Å [cuboctahedron]", "Ir": "4 Cr at 2.71 Å, 4 Pt at 2.71 Å and 4 Ir at 2.71 Å [cuboctahedron]", "Pt": "8 Ir at 2.71 Å and 4 Cr at 2.71 Å [cuboctahedron]"}, "shortest_distances_of_other_pairs_Å": {"Cr–Cr": 3.82, "Pt–Pt": 3.82}, "lowest_mixture_of_other_formulas": [{"formula": "CrIr3", "space_group": "Pm-3m", "share_of_atoms": 0.375, "formation_energy_eV_per_atom": -0.249, "structure_is_from": "the Materials Project"}, {"formula": "CrPt2", "space_group": "I4/mmm", "share_of_atoms": 0.375, "formation_energy_eV_per_atom": -0.413, "structure_is_from": "our own calculations"}, {"formula": "CrIr7", "space_group": "Fm-3m", "share_of_atoms": 0.25, "formation_energy_eV_per_atom": -0.14, "structure_is_from": "Alexandria"}], "energy_above_that_mixture_meV_per_atom": 56}, "run_times": {"relaxation_and_ground_state": ["The learned potential PET-OMat, first guess at the structure, which DFT may not use (4 atoms): 9 s on 4 vCPUs (AMD EPYC).", "r²SCAN single point, 14 runs: from 5 s (4 atoms, 150 k-points, spin-polarised) to 33 s (16 atoms, 196 k-points, spin-polarised, light settings) on 4 vCPUs (AMD EPYC), summing to 2.9 min.", "r²SCAN relaxation (4 atoms, 640 k-points, spin-polarised, 5 steps): 17 s on 4 vCPUs (AMD EPYC).", "r²SCAN relaxation, 3 runs (spin-polarised): from 10 s (8 atoms, 7×7×7 k-mesh, 5 steps) to 16 s (8 atoms, 320 k-points, 5 steps) on 16 vCPUs (AMD EPYC), summing to 41 s.", "r²SCAN single point with band energies (4 atoms, 3,456 k-points, bands at 322 k-points, spin-polarised): 14 s on 16 vCPUs (AMD EPYC).", "r²SCAN single point with density of states (4 atoms, 2,662 k-points, spin-polarised): 27 s on 4 vCPUs (AMD EPYC).", "r²SCAN+SOC single point with density of states (4 atoms, 2,662 k-points): 25 s on 16 vCPUs (AMD EPYC).", "Together these used 36 vCPU-minutes."]}}